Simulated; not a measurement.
{"formula": "RbPbCl3", "space_group": "Pm-3m", "property": "electronic permittivity and Born charges", "method": {"name": "HSE06 perturbation theory, with the ions held, on the structure from r²SCAN+rVV10", "program": "dft", "known_error": "In our tests of HSE06 on 19 crystals without moments, the electronic permittivity was typically 2% from the measured one, and at worst 35% too low."}, "notes": ["The indices and the reflectance, at normal incidence, hold well below the gap and above the vibrations, and the polarisability is by Clausius and Mossotti's relation.", "Tensors have x along a and y in the plane of a and b, and a Born tensor is that of the atom at its site's listed position, with a row for each direction of the field.", "The remaining notes are on the crystal's structure and ground state.", "Without spin–orbit coupling, the gap in r²SCAN+rVV10 of a halide of Tl or Pb is typically about 10% too narrow.", "With spin–orbit coupling a gap in r²SCAN+rVV10 is usually too narrow, so it needn't be nearer the real one than the gap without."], "caution": "Some of these results are doubtful; see the notes after them.", "structure": {"cell": {"a": 5.612}, "sites": [["Rb", "1a", 0, 0, 0], ["Pb", "1b", 0.5, 0.5, 0.5], ["Cl", "3c", 0, 0.5, 0.5]], "relaxed_in": "r²SCAN+rVV10", "starting_structure": "a calculated one from the Materials Cloud three-dimensional crystals database, as copied in the data set Massive Atomic Diversity"}, "values": {"electronic_permittivity": 3.42, "refractive_index": 1.85, "principal_refractive_indices": [1.849, 1.849, 1.849], "birefringence": 0.0, "reflectance_below_the_gap": 0.089, "electronic_polarisability_Å3_per_formula_unit": 18.8, "electronic_permittivity_tensor": [[3.42, 0, 0], [0, 3.42, 0], [0, 0, 3.42]], "born_charges_e": [{"site": "Rb", "mean": 1.26}, {"site": "Pb", "mean": 3.88}, {"site": "Cl", "mean": -1.72, "tensor": [[-3.76, 0, 0], [0, -0.69, 0], [0, 0, -0.69]]}]}, "ground_state": {"method": "r²SCAN+rVV10", "program": "dft", "energy_above_hull_meV_per_atom": 91, "magnetic_order": "none"}, "notes_on_the_results": {"notes": ["Spin–orbit coupling more than halves the gap in r²SCAN+rVV10, so these values, which leave it out, may be far off.", "The structure's stability wasn't tested in HSE06. In r²SCAN+rVV10 a vibration at Γ is imaginary, at 39i cm⁻¹.", "The remaining notes are on the crystal's structure and ground state.", "Another structure of this formula, one built by analogy with a form of RbPbI₃, in space group Pnma, lies 72 meV per atom below the crystal."]}, "run_times": {"this_property": ["HSE06 single point (5 atoms, 32 k-points): 6 s on 16 vCPUs (AMD EPYC).", "HSE06 DFPT permittivity and Born charges with their ground state (5 atoms, 32 k-points, 384-point k-mesh for the field's response in a reduced basis, 800-point k-mesh for the sum of the electric susceptibility, 3×3×3 k-mesh for the exact exchange in that response): 3.2 min on 16 vCPUs (AMD EPYC).", "Together these used 53 vCPU-minutes."]}}